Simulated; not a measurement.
{"formula": "K3YAs2S8", "space_group": "C2/c", "property": "electric field gradients and quadrupole couplings", "method": {"name": "r²SCAN+rVV10", "program": "dft", "known_error": "In our tests on 74 crystals, 83 quadrupole couplings of various elements lay typically 10% from the measured ones, and within 25% four times in five, though small ones can be far off."}, "notes": ["The gradients are for atoms at rest. Vzz is the tensor's principal value of largest size. A coupling is the size of eQVzz/h, for the isotope's tabulated quadrupole moment Q (Stone, IAEA, INDC(NDS)-0833, 2021). A site's number counts its element's sites in the structure's order.", "The remaining notes are on the crystal's structure and ground state.", "The gap in r²SCAN+rVV10 is typically 20 to 30% too narrow, by our tests."], "structure": {"cell": {"a": 10.32, "b": 18.526, "c": 8.739, "beta": 116.58}, "sites": [["K", "4a", 0, 0, 0], ["K", "4e", 0, 0.236, 0.25], ["K", "4e", 0, 0.4943, 0.25], ["Y", "4e", 0, 0.7435, 0.25], ["As", "8f", 0.2195, 0.3779, 0.1017], ["S", "8f", 0.0124, 0.356, 0.5208], ["S", "8f", 0.1794, 0.1759, 0.651], ["S", "8f", 0.2004, 0.1728, 0.0642], ["S", "8f", 0.2464, 0.0085, 0.8738]], "relaxed_in": "r²SCAN+rVV10", "starting_structure": "a guess, made by putting other elements into another crystal's structure, and relaxing or resizing it with learned potentials"}, "values": {"sites": {"K1": {"Vzz_1e21_V_per_m2": 2.68, "asymmetry": 0.46, "isotope": "39K", "quadrupole_coupling_size_MHz": 3.91, "highest_NQR_line_MHz": 2.02}, "K2": {"Vzz_1e21_V_per_m2": -0.59, "asymmetry": 0.16, "isotope": "39K", "quadrupole_coupling_size_MHz": 0.868, "highest_NQR_line_MHz": 0.436}, "K3": {"Vzz_1e21_V_per_m2": 2.01, "asymmetry": 0.42, "isotope": "39K", "quadrupole_coupling_size_MHz": 2.93, "highest_NQR_line_MHz": 1.5}, "Y": {"Vzz_1e21_V_per_m2": -5.6, "asymmetry": 0.49}, "As": {"Vzz_1e21_V_per_m2": -4.04, "asymmetry": 0.11, "Vzz_axis": "towards a neighbouring S", "isotope": "75As", "quadrupole_coupling_size_MHz": 30.4, "highest_NQR_line_MHz": 15.2}, "S1": {"Vzz_1e21_V_per_m2": 20.2, "asymmetry": 0.12, "isotope": "33S", "quadrupole_coupling_size_MHz": 33.9, "highest_NQR_line_MHz": 17.0}, "S2": {"Vzz_1e21_V_per_m2": 20.0, "asymmetry": 0.2, "isotope": "33S", "quadrupole_coupling_size_MHz": 33.6, "highest_NQR_line_MHz": 16.9}, "S3": {"Vzz_1e21_V_per_m2": 19.5, "asymmetry": 0.23, "isotope": "33S", "quadrupole_coupling_size_MHz": 32.7, "highest_NQR_line_MHz": 16.5}, "S4": {"Vzz_1e21_V_per_m2": 23.1, "asymmetry": 0.05, "isotope": "33S", "quadrupole_coupling_size_MHz": 38.7, "highest_NQR_line_MHz": 19.4}}}, "ground_state": {"method": "r²SCAN+rVV10", "program": "dft", "energy_above_hull_meV_per_atom": 0, "magnetic_order": "none"}, "notes_on_the_results": {"notes": ["Among the atoms of As, Vzz lies along 2 different directions.", "By Löwdin's projections, As's p orbital along the axis of Vzz holds 0.92 electrons, and the two across it 0.92 each on average. These counts move charge from anions to cations, so they compare only between sites with like neighbours, and to about 0.03 electron. In our tests an imbalance of under 0.2 electron followed the gradient poorly."]}, "run_times": {"this_property": ["r²SCAN+rVV10 single point with electric field gradients (28 atoms, 48 k-points): 30 s on 16 vCPUs (Intel Xeon).", "r²SCAN+rVV10 single point (28 atoms, 48 k-points): 38 s on 16 vCPUs (Intel Xeon).", "Together these used 18 vCPU-minutes."]}}